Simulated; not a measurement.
{"formula": "ZnAl2Te4", "space_group": "I-4", "property": "Seebeck coefficient against doping and temperature", "of": {"carriers": "holes"}, "method": {"name": "Boltzmann equation at a constant relaxation time, on HSE06's bands with spin–orbit coupling, as our own script fitted them to its levels and r²SCAN's", "program": "The DFT code and BoltzTraP2 26.3.1"}, "notes": ["BoltzTraP2 interpolated the bands from 290 k-points that symmetry leaves distinct, and misses further points near the edges by about 2 meV.", "Each mass is that of one parabolic band with as many holes and the same conductivity or Seebeck coefficient.", "The values without an axis are for grains of all orientations side by side.", "While one sign of carrier conducts, the coefficient depends on how the relaxation time changes with energy, and not on its length. The second set of values has scattering in proportion to the density of states, which in doped crystals missed measurements by more, nearly always falling short, and sometimes had the wrong sign.", "The highest power factor is sought among the dopings of 10¹⁷ to 10²¹ per cm³ that give the coefficient the carriers' own sign, and leave the Fermi level within 0.5 eV of the gap.", "Doping only moves the Fermi level in the static crystal's bands, which is crude at 10²¹ per cm³. Phonon drag and polarons are left out, and whether the crystal can be so doped or so heated isn't calculated.", "The remaining notes are on the crystal's structure and ground state.", "The gap in r²SCAN+rVV10 is typically 20 to 30% too narrow, by our tests.", "With spin–orbit coupling a gap in r²SCAN+rVV10 is usually too narrow, so it needn't be nearer the real one than the gap without."], "caution": "Some of these results are doubtful; see the notes after them.", "structure": {"cell": {"a": 6, "c": 11.829}, "sites": [["Zn", "2a", 0, 0, 0], ["Al", "2b", 0, 0, 0.5], ["Al", "2c", 0, 0.5, 0.25], ["Te", "8g", 0.2349, 0.2617, 0.6328]], "relaxed_in": "r²SCAN+rVV10", "starting_structure": "a calculated one from the Materials Project"}, "values": {"net_doping_per_cm3": [1e+18, 1e+19, 1e+20, 1e+21], "seebeck_coefficient_microvolt_per_K": {"300 K": [483, 293, 130, 40], "600 K": [595, 398, 212, 78], "900 K": [657, 460, 268, 109]}, "seebeck_coefficient_with_scattering_by_density_of_states_microvolt_per_K": {"300 K": [370, 194, 80, 14], "600 K": [507, 313, 144, 29], "900 K": [575, 378, 192, 47]}, "seebeck_coefficient_by_axis_microvolt_per_K": {"a": {"300 K": [479, 291, 131, 40], "600 K": [594, 398, 212, 77], "900 K": [657, 459, 267, 107]}, "c": {"300 K": [492, 299, 130, 41], "600 K": [596, 399, 212, 79], "900 K": [659, 461, 269, 114]}}, "conductivity_over_relaxation_time_1e18_per_ohm_m_s": {"300 K": [0.044, 0.43, 4.2, 35], "600 K": [0.041, 0.41, 4.0, 34], "900 K": [0.038, 0.38, 3.7, 32]}, "conductivity_over_relaxation_time_by_axis_1e18_per_ohm_m_s": {"a": {"300 K": [0.044, 0.43, 4.1, 35], "600 K": [0.041, 0.4, 3.9, 34], "900 K": [0.038, 0.37, 3.7, 31]}, "c": {"300 K": [0.043, 0.43, 4.3, 35], "600 K": [0.041, 0.41, 4.0, 34], "900 K": [0.038, 0.38, 3.8, 32]}}, "fermi_level_below_the_valence_band_top_eV": {"300 K": [-0.07, 0.0, 0.09, 0.31], "600 K": [-0.21, -0.09, 0.05, 0.29], "900 K": [-0.38, -0.2, 0.0, 0.27]}, "conductivity_mass_in_electron_masses": {"300 K": [0.64, 0.65, 0.67, 0.81], "600 K": [0.69, 0.69, 0.71, 0.84], "900 K": [0.75, 0.75, 0.76, 0.89]}, "seebeck_mass_in_electron_masses": {"300 K": [0.93, 0.97, 1.1, 1.4], "600 K": [1.1, 1.1, 1.1, 1.4], "900 K": [1.2, 1.2, 1.2, 1.3]}, "highest_power_factor_over_relaxation_time_1e10_W_per_m_K2_s": {"300 K": 7.2, "600 K": 22, "900 K": 39}, "doping_at_that_power_factor_per_cm3": {"300 K": 1e+20, "600 K": 4e+20, "900 K": 6e+20}, "seebeck_coefficient_at_that_power_factor_microvolt_per_K": {"300 K": 119, "600 K": 115, "900 K": 136}, "gap_of_these_bands_eV": 2.15}, "ground_state": {"method": "r²SCAN+rVV10", "program": "dft", "energy_above_hull_meV_per_atom": 0, "magnetic_order": "none"}, "notes_on_the_results": {"notes": ["The bands are r²SCAN's, corrected by a fit to HSE06's own levels at 40 k-points. Near the edges the fit misses a point that is left out of it by about 2 meV, on average.", "The bands have a gap of 2.15 eV, against a gap of 1.81 eV in r²SCAN with spin–orbit coupling.", "Within 0.3 eV of their top, the valence bands have maxima at Γ (one valley) and at Γ (one valley, 0.04 eV lower)."], "on_the_method": {"known_error": "In our only tests with gaps over 1 eV in r²SCAN, on three oxides and TiCoSb, whose gaps reach 2.2 eV, it fell short of all 14 measured coefficients, typically by a third."}}, "run_times": {"this_property": ["r²SCAN single point, 2 runs (7 atoms): 8 s (4×4×4 k-mesh) and 13 s (200 k-points) on 4 vCPUs (AMD EPYC).", "r²SCAN single point with band energies, 2 runs (7 atoms, 4×4×4 k-mesh): 14 s (bands at 41 k-points) and 15 s (bands at 62 k-points) on 4 vCPUs (AMD EPYC).", "r²SCAN+SOC single point with band energies, 5 runs (7 atoms, 4×4×4 k-mesh): from 9 s (bands at 12 k-points) to 37 s (bands at 144 k-points) on 16 vCPUs (AMD EPYC), summing to 1.8 min.", "r²SCAN+SOC single point with band energies, 2 runs (7 atoms, 4×4×4 k-mesh): 22 s (bands at 5 k-points) and 29 s (bands at 6 k-points) on 4 vCPUs (AMD EPYC).", "Gaussian-process model of a hybrid's correction to the bands, 3 runs: 1 to 2 s each on 4 vCPUs (AMD EPYC), summing to 5 s.", "HSE06+SOC single point with band energies, 2 runs (7 atoms, 3×3×3 k-mesh, light settings): 3.1 min (bands at 15 k-points) and 4.6 min (bands at 19 k-points) on 16 vCPUs (AMD EPYC).", "BoltzTraP2, band interpolation and Boltzmann transport (7 atoms, 16 bands, 290 irreducible k-points): 13 s on 4 vCPUs (AMD EPYC).", "BoltzTraP2, band interpolation and search for valleys (7 atoms, 16 bands, 290 irreducible k-points): 13 s on 4 vCPUs (AMD EPYC).", "Together these used 2.7 vCPU-hours."]}}